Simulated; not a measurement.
{"formula": "Mg4(CN2)N2", "space_group": "Pnma", "property": "refractive index and optical absorption", "method": {"name": "r²SCAN by independent particles, moved to HSE06's gap, without excitons, local fields, phonons or spin–orbit coupling", "program": "dft", "known_error": "In our tests on 54 crystals with direct gaps over 1.2 eV, it missed the refractive index measured below the gap by 3% on average, while Abbe numbers were about a quarter too high, and absorption near the edge was often only half the measured."}, "notes": ["Local fields, which are strong in a molecule or a molecular ion, would lower the index most along its bonds, and can halve the birefringence.", "The onsets share the error of HSE06's gap. In our tests on 150 semiconductors to which it gave 1 to 4 eV, HSE06 missed the measured gap by 0.3 eV on average, and was up to about 1 eV too narrow in ionic ones.", "The remaining notes are on the crystal's structure and ground state.", "The gap in r²SCAN is typically 20 to 30% too narrow, by our tests."], "values": {"refractive_index_at_long_wavelengths": 2.06, "electronic_permittivity": 4.24, "refractive_index_at_589_nm": 2.13, "refractive_index_at_589_nm_by_polarisation": {"along a": 2.22, "along b": 1.97, "along c": 2.18}, "birefringence_at_long_wavelengths": 0.245, "birefringence_at_589_nm": 0.258, "abbe_number": 21, "onset_of_direct_absorption_at_1_per_μm_eV": 3.38, "onset_above_band_gap_eV": 0.16, "onset_of_direct_absorption_at_10_per_μm_eV": 4.61, "direct_absorption_at_589_nm_per_μm": 0, "efficiency_of_an_ideal_solar_cell_0.5_μm_thick_by_direct_absorption_percent": 1.8}, "structure": {"cell": {"a": 10.144, "b": 3.172, "c": 12.455}, "sites": [["Mg", "4c", 0.1062, 0.25, 0.0495], ["Mg", "4c", 0.1451, 0.25, 0.6376], ["Mg", "4c", 0.3641, 0.25, 0.3405], ["Mg", "4c", 0.3834, 0.25, 0.7377], ["C", "4c", 0.1186, 0.25, 0.4255], ["N", "4c", 0.0181, 0.25, 0.3697], ["N", "4c", 0.0193, 0.25, 0.8871], ["N", "4c", 0.2216, 0.25, 0.4768], ["N", "4c", 0.2438, 0.25, 0.2022]], "relaxed_in": "r²SCAN", "starting_structure": "a calculated one from the Alexandria database"}, "ground_state": {"method": "r²SCAN", "program": "dft", "energy_above_hull_meV_per_atom": 77, "magnetic_order": "none"}, "notes_on_the_results": {"notes": ["Every transition is moved up by 0.69 eV, which makes the least direct gap 3.23 eV, as in HSE06. That is also its band gap.", "The transition across r²SCAN's least direct gap, at Γ, is weak: its Kane energy 2|p|²/m is 0.92 eV, as a mean over polarisations (0.00 along a, 2.8 along b and 0.00 along c). The first transition at that point whose mean Kane energy is 1 eV or more lies 0.90 eV higher.", "Some polarisation reaches 1 per μm at 3.24 eV, and at 4.11 eV all of them do, a spread of 0.86 eV. By axis, it is first reached at 4.11 eV along a, 3.24 eV along b and 3.99 eV along c.", "Up to 10 eV, the mean ε₂, smoothed, has peaks of 4.1 at 5.1 eV and 6.4 at 8.1 eV."]}, "run_times": {"this_property": ["HSE06 single point with band energies (36 atoms, 24 k-points, bands at 5 k-points): 44 s on 16 vCPUs (AMD EPYC).", "r²SCAN single point with independent-particle optics (36 atoms, 60 k-points, 93 empty bands): 18 min on 4 vCPUs (AMD EPYC).", "r²SCAN single point with independent-particle optics (36 atoms, 60 k-points, 1 k-point for the optics, 53 empty bands): 15 s on 16 vCPUs (AMD EPYC).", "Together these used 88 vCPU-minutes."]}}